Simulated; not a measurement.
{"material": "amorphous SiO₂/largely crystalline HfO₂ with an oxide layer of Ge", "family": "dipole layers between amorphous silica and largely crystalline hafnia", "design": {"dopant": "Ge", "codopant": null, "share": 50}, "added_cations_1e14_per_cm2": {"Ge": 7.26}, "method": "Learned potentials made this structure. NEP89 quenched the two films, and PET-MAD relaxed them, and then, with every mass set to 25 u, melted the middle of the stack at 5000 K, held it at 3200 K for 4.5 ps, cooled it to 1400 K in 9 ps and then to 100 K, and relaxed it. r²SCAN at 500 eV (PAW, Γ point, dipole correction) then relaxed it for up to 12 steps, towards 0.12 eV/Å. Atoms tagged 0 stayed where the potentials put them, and those tagged 2 moved as one body. The undoped stacks' and crystalline oxides' values were calculated beforehand in the DFT code, with the same PAW files. A threshold shift is the vacuum step of a blank, which is the same stack with a layer of HfO₂, less this stack's.", "check_against_measurements": "This method missed its check: for six elements, differences between mean shifts were 0.32 V off, where 0.25 was allowed and predicting no change gives 0.44. That supports a large change's direction, and not its size. The other quantities are unchecked. No measured shift was compared for Ge.", "limits": "There is no silicon channel, gate metal or fixed charge, and the layer was put at the interface by hand. The potentials have no explicit long-range electrostatics. PET-MAD's energies favour large dipoles more than r²SCAN's do, so it probably exaggerates differences between layers. The slab's free faces can set its gap. The melt's height is fixed by an assumed volume for each oxide, which the added thickness mostly repeats.", "note": "This is one small glass. Its step scatters from glass to glass by 0.6 to 1.2 V, depending on the layer, so only the mean of many is a prediction. A state's shares are as the DFT code divides it among the atoms, and another division would give other shares.", "zero_of_the_shifts": "The blank only adds HfO₂ to HfO₂, which should shift nothing, yet its vacuum step lies 0.26 ± 0.05 V from that of the stack with no layer, for an unknown cause. So the zero of these shifts is unsure by about that much, and those from the blank were mostly more negative than the measured ones.", "threshold_shift_of_all_cells_V": {"mean": 0.011, "standard_error": 0.078, "cells": 122, "mean_from_the_stack_with_no_layer": 0.277}, "r2SCAN": {"vacuum_step_hafnia_less_silica_eV": -2.015, "slab_gap_eV": 4.06, "highest_filled_state_shares": {"O": 0.96, "Si": 0.0, "Hf": 0.03, "Ge": 0.0}, "lowest_empty_state_shares": {"O": 0.46, "Si": 0.01, "Hf": 0.37, "Ge": 0.16}, "threshold_shift_V": 0.238, "largest_force_left_eV_per_angstrom": 0.067, "dopants": {"Ge": {"effective_coordination_number": 3.95, "oxygen_bond_angstrom": 1.759, "share_of_its_oxygens_on_Si": 0.46, "share_of_its_oxygens_on_Hf": 0.5}}, "Si_O_Si_bridges": 35, "oxygens_on_one_Si": 26, "O_O_bonds": 0}, "structure_from_the_learned_potentials": {"cell_angstrom": [10.5, 10.5, 30.0], "elements": "O O Si O Si Si Si O O O O Si O O O O O O O Si O Si O Si O Si Si O O Si O Si O O O O O Si O O Si O Si Si O O Si O O O O Si Si O O O Si O Si O O O O O O O O Si O Si Si O O O O O Hf O O Hf Hf Hf O O Hf O O O O O Hf O O Hf Hf Hf Hf O O O O O Hf O Hf O O O Hf O O O O O O O Hf Hf Hf Hf Hf O Hf Hf O O O O O O Hf O O Hf O O O Hf O O Hf O O O O O Ge Ge Ge O O O O Ge O Ge Ge O Ge O O O O O O Ge O O", "tags": "101011100100100101101010100100100100001110111010000001001110011101100010112121111111211222211212121111211221211222221111112121111111211112211111111111111111111111111111", "positions_angstrom": [[3.612, 1.222, 10.277], [4.858, 1.587, 7.93], [4.946, 6.814, 9.812], [4.294, 5.002, 7.009], [9.153, 1.147, 11.377], [3.561, 0.891, 14.142], [1.24, 6.384, 20.455], [9.667, 4.363, 6.413], [8.791, 8.791, 8.556], [4.769, 1.211, 13.11], [9.619, 6.216, 8.076], [8.195, 3.984, 7.034], [4.026, 6.035, 10.892], [8.882, 0.385, 5.462], [7.023, 5.058, 6.678], [10.233, 4.886, 10.246], [2.601, 3.229, 6.197], [3.486, 9.817, 14.617], [9.656, 2.47, 10.624], [2.325, 1.642, 6.298], [0.184, 0.367, 15.179], [7.65, 1.052, 6.308], [1.572, 5.88, 11.769], [9.894, 7.629, 8.813], [4.044, 9.022, 12.063], [5.708, 5.776, 7.265], [1.197, 8.036, 6.537], [9.552, 6.185, 12.524], [0.794, 8.129, 8.134], [0.125, 5.529, 6.982], [5.902, 7.855, 10.582], [8.999, 10.402, 8.562], [2.305, 1.253, 7.901], [3.671, 4.359, 12.819], [0.942, 1.291, 5.555], [7.701, 0.554, 7.86], [5.988, 5.991, 8.853], [3.509, 1.893, 8.808], [7.82, 1.385, 12.309], [6.51, 8.404, 13.071], [3.111, 5.796, 12.222], [0.524, 9.231, 5.684], [5.642, 8.906, 11.761], [4.785, 7.994, 16.839], [10.196, 0.482, 12.382], [8.339, 3.732, 8.63], [10.071, 3.868, 15.132], [3.242, 3.494, 8.817], [4.696, 9.592, 7.374], [5.389, 7.23, 6.604], [7.774, 2.646, 6.255], [4.857, 0.524, 6.672], [4.173, 8.086, 7.281], [7.979, 4.277, 11.349], [3.883, 7.493, 8.775], [3.593, 0.827, 5.689], [8.977, 3.869, 10.156], [9.48, 5.356, 15.212], [0.05, 6.115, 11.254], [1.544, 5.079, 7.642], [6.196, 0.616, 5.774], [2.183, 1.174, 13.314], [5.548, 2.908, 11.178], [10.252, 7.452, 10.382], [0.556, 6.672, 5.916], [8.946, 0.149, 10.146], [7.124, 6.265, 14.965], [10.387, 0.167, 6.042], [2.803, 8.039, 6.421], [2.924, 4.26, 7.412], [6.655, 7.818, 14.579], [10.269, 0.291, 7.652], [5.083, 2.82, 21.085], [8.389, 1.111, 21.617], [6.054, 4.563, 22.715], [6.255, 2.949, 16.918], [1.779, 6.31, 23.691], [2.372, 6.381, 21.715], [6.172, 5.583, 12.579], [8.87, 4.682, 19.566], [8.062, 5.125, 13.172], [7.621, 10.212, 16.807], [1.531, 9.509, 18.592], [8.429, 8.21, 21.772], [9.464, 1.061, 23.469], [7.452, 2.979, 19.929], [9.528, 2.877, 16.302], [6.052, 1.063, 22.722], [8.25, 2.811, 23.816], [3.108, 8.061, 23.653], [6.942, 6.316, 22.096], [7.055, 0.905, 18.379], [10.009, 6.832, 18.369], [1.779, 9.807, 23.695], [4.089, 8.007, 21.782], [6.942, 2.812, 22.097], [1.652, 3.146, 19.206], [8.248, 6.305, 23.812], [4.978, 6.256, 21.314], [5.529, 4.576, 18.743], [2.222, 6.708, 19.179], [8.112, 5.231, 17.661], [9.466, 4.562, 23.456], [0.162, 7.835, 16.1], [5.556, 2.508, 18.72], [3.104, 1.059, 23.642], [0.027, 2.803, 22.753], [7.851, 6.392, 20.181], [6.942, 9.813, 22.1], [8.48, 4.482, 21.686], [2.314, 9.732, 21.586], [8.247, 9.807, 23.822], [0.026, 6.309, 22.756], [0.026, 9.807, 22.764], [6.051, 8.063, 22.723], [0.739, 4.556, 24.529], [4.045, 4.487, 21.821], [4.032, 1.147, 21.765], [8.952, 8.106, 19.742], [2.746, 3.332, 16.24], [8.975, 6.968, 16.532], [1.664, 1.327, 20.12], [9.464, 8.061, 23.465], [6.272, 4.872, 16.816], [3.106, 4.563, 23.641], [4.294, 8.336, 19.728], [9.881, 10.099, 20.043], [4.857, 9.823, 21.75], [3.725, 1.832, 15.402], [6.527, 3.417, 13.862], [3.686, 5.436, 18.31], [6.977, 9.429, 20.076], [0.738, 1.061, 24.538], [8.74, 1.3, 19.509], [1.154, 3.668, 14.988], [3.597, 2.821, 18.184], [9.96, 2.855, 19.197], [1.778, 2.808, 23.689], [0.738, 8.056, 24.536], [5.229, 8.064, 15.286], [1.337, 7.828, 17.676], [0.42, 4.977, 20.2], [4.707, 0.733, 19.636], [2.701, 2.815, 21.931], [0.346, 7.731, 20.574], [1.321, 8.941, 13.248], [5.349, 9.632, 19.31], [1.191, 10.144, 20.183], [7.696, 2.06, 13.907], [7.581, 0.917, 15.181], [6.01, 10.364, 11.125], [9.387, 0.499, 17.553], [5.443, 6.721, 17.569], [10.49, 1.427, 16.558], [3.278, 6.867, 13.463], [3.031, 8.587, 13.428], [0.84, 0.1, 13.577], [3.086, 4.463, 20.026], [5.393, 4.041, 12.51], [1.864, 4.608, 17.678], [5.501, 9.391, 17.483], [7.829, 8.592, 15.41], [3.202, 7.702, 16.925], [9.098, 3.284, 13.846], [4.172, 4.79, 16.354], [4.983, 1.255, 11.368], [1.427, 1.98, 17.334], [8.241, 8.549, 17.856]]}, "structure_after_r2SCAN": {"cell_angstrom": [10.5, 10.5, 30.0], "elements": "O O Si O Si Si Si O O O O Si O O O O O O O Si O Si O Si O Si Si O O Si O Si O O O O O Si O O Si O Si Si O O Si O O O O Si Si O O O Si O Si O O O O O O O O Si O Si Si O O O O O Hf O O Hf Hf Hf O O Hf O O O O O Hf O O Hf Hf Hf Hf O O O O O Hf O Hf O O O Hf O O O O O O O Hf Hf Hf Hf Hf O Hf Hf O O O O O O Hf O O Hf O O O Hf O O Hf O O O O O Ge Ge Ge O O O O Ge O Ge Ge O Ge O O O O O O Ge O O", "tags": "101011100100100101101010100100100100001110111010000001001110011101100010112121111111211222211212121111211221211222221111112121111111211112211111111111111111111111111111", "positions_angstrom": [[3.603, 1.252, 10.285], [4.858, 1.587, 7.93], [4.971, 6.849, 9.791], [4.294, 5.002, 7.009], [9.127, 1.219, 11.326], [3.55, 1.043, 14.033], [1.182, 6.666, 20.213], [9.667, 4.363, 6.413], [8.791, 8.791, 8.556], [4.818, 1.276, 13.047], [9.619, 6.216, 8.076], [8.195, 3.984, 7.034], [4.064, 6.092, 10.894], [8.882, 0.385, 5.462], [7.023, 5.058, 6.678], [10.272, 4.918, 10.238], [2.601, 3.229, 6.197], [3.414, 9.978, 14.527], [9.678, 2.516, 10.578], [2.325, 1.642, 6.298], [0.355, 0.428, 15.144], [7.65, 1.052, 6.308], [1.601, 5.938, 11.742], [9.894, 7.629, 8.813], [4.109, 9.143, 11.982], [5.708, 5.776, 7.265], [1.197, 8.036, 6.537], [9.586, 6.276, 12.483], [0.794, 8.129, 8.134], [0.125, 5.529, 6.982], [5.926, 7.949, 10.468], [8.999, 10.402, 8.562], [2.305, 1.253, 7.901], [3.704, 4.483, 12.847], [0.942, 1.291, 5.555], [7.701, 0.554, 7.86], [5.988, 5.991, 8.853], [3.509, 1.893, 8.808], [7.735, 1.535, 12.142], [6.609, 8.569, 12.889], [3.129, 5.896, 12.213], [0.524, 9.231, 5.684], [5.691, 9.037, 11.61], [4.758, 8.247, 16.605], [10.049, 0.648, 12.5], [8.339, 3.732, 8.63], [10.055, 4.004, 14.955], [3.242, 3.494, 8.817], [4.696, 9.592, 7.374], [5.389, 7.23, 6.604], [7.774, 2.646, 6.255], [4.857, 0.524, 6.672], [4.173, 8.086, 7.281], [7.986, 4.368, 11.286], [3.883, 7.493, 8.775], [3.593, 0.827, 5.689], [9.002, 3.918, 10.127], [9.39, 5.46, 15.065], [0.086, 6.16, 11.227], [1.544, 5.079, 7.642], [6.196, 0.616, 5.774], [2.192, 1.329, 13.168], [5.498, 3.038, 11.094], [10.276, 7.492, 10.368], [0.556, 6.672, 5.916], [8.998, 0.158, 10.146], [7.094, 6.463, 14.832], [10.387, 0.167, 6.042], [2.803, 8.039, 6.421], [2.924, 4.26, 7.412], [6.676, 8.019, 14.401], [10.269, 0.291, 7.652], [4.982, 3.11, 20.851], [8.295, 1.388, 21.389], [5.957, 4.854, 22.48], [6.244, 3.218, 16.71], [1.682, 6.6, 23.456], [2.29, 6.659, 21.484], [6.181, 5.74, 12.468], [8.816, 4.919, 19.368], [8.059, 5.257, 13.082], [7.596, 10.423, 16.632], [1.426, 9.773, 18.324], [8.334, 8.495, 21.542], [9.368, 1.351, 23.234], [7.39, 3.242, 19.701], [9.542, 2.996, 16.115], [5.956, 1.353, 22.487], [8.154, 3.101, 23.581], [3.012, 8.352, 23.418], [6.845, 6.606, 21.861], [7.006, 1.151, 18.155], [9.997, 7.121, 18.147], [1.683, 10.097, 23.46], [4.002, 8.31, 21.554], [6.846, 3.102, 21.862], [1.624, 3.413, 19.02], [8.152, 6.596, 23.577], [4.896, 6.55, 21.071], [5.494, 4.846, 18.528], [2.161, 6.988, 18.938], [8.089, 5.467, 17.492], [9.369, 4.852, 23.222], [0.15, 7.954, 15.82], [5.524, 2.78, 18.494], [3.008, 1.35, 23.408], [-0.069, 3.094, 22.518], [7.822, 6.657, 19.967], [6.846, 10.104, 21.865], [8.382, 4.754, 21.463], [2.223, 9.944, 21.359], [8.151, 10.098, 23.587], [-0.07, 6.599, 22.521], [-0.07, 10.097, 22.53], [5.955, 8.353, 22.488], [0.643, 4.847, 24.294], [3.96, 4.785, 21.6], [3.889, 1.436, 21.471], [8.912, 8.363, 19.532], [2.74, 3.56, 16.043], [8.96, 7.171, 16.33], [1.795, 1.543, 19.928], [9.368, 8.352, 23.23], [6.247, 5.14, 16.605], [3.01, 4.853, 23.406], [4.215, 8.638, 19.498], [9.855, 10.401, 19.861], [4.763, 10.126, 21.522], [3.702, 2.007, 15.278], [6.526, 3.566, 13.746], [3.654, 5.705, 18.088], [6.907, 9.704, 19.845], [0.642, 1.352, 24.303], [8.677, 1.553, 19.299], [1.139, 3.864, 14.796], [3.572, 3.115, 17.988], [9.94, 3.078, 19.041], [1.682, 3.099, 23.454], [0.641, 8.346, 24.302], [5.236, 8.302, 15.06], [1.303, 8.079, 17.407], [0.357, 5.26, 19.987], [4.664, 1.012, 19.394], [2.583, 3.133, 21.688], [0.286, 8.01, 20.366], [1.358, 9.099, 13.042], [5.291, 9.909, 19.062], [1.158, 10.4, 19.934], [7.693, 2.217, 13.736], [7.594, 1.083, 15.005], [6.036, 10.487, 10.962], [9.36, 0.7, 17.39], [5.413, 6.987, 17.357], [10.525, 1.572, 16.416], [3.275, 7.011, 13.412], [3.055, 8.732, 13.313], [0.874, 0.23, 13.475], [3.028, 4.765, 19.802], [5.402, 4.196, 12.404], [1.832, 4.846, 17.468], [5.456, 9.648, 17.246], [7.845, 8.782, 15.234], [3.18, 7.946, 16.689], [9.108, 3.403, 13.671], [4.15, 5.031, 16.148], [5.016, 1.361, 11.308], [1.423, 2.219, 17.19], [8.204, 8.768, 17.658]]}, "run_times": ["melt and quench of 2 cells with the learned potential PET-MAD, 64 runs (168 atoms): 2,081 to 5,471 s each on 4 vCPUs (AMD EPYC, Intel Xeon).", "r²SCAN relaxation, 127 runs (168 atoms): 105 to 749 s each on 16 vCPUs (AMD EPYC, Intel Xeon).", "HSE06 single point, 4 runs (168 atoms): 431 to 1,491 s each on 16 vCPUs (AMD EPYC, Intel Xeon)."]}